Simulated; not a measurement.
{"formula": "Li7Mn5O12", "space_group": "P-1", "property": "Bader charges", "method": {"name": "r²SCAN+U (U = 1.7 eV on Mn), with Bader's analysis of the density", "program": "our DFT code", "known_error": "In our tests on over 100 crystals, our DFT code's and VASP's mean charges of an element differed by 0.01 e in the median, and by about 0.3 e at most, in perchlorates, where our DFT code's match a calculation with all the electrons."}, "notes": ["Sites are numbered by element in the order of the structure's list, and are given only where an element's atoms differ by 0.05 e or more.", "A Bader charge is not an oxidation state: in a salt it's usually smaller, and in an alloy it also counts how the atoms share the space.", "Our own script averages the atoms' charges, and gives any maximum of the density on a bond between two like atoms of a non-metal or metalloid to those atoms.", "The remaining notes are on the crystal's structure and ground state.", "In our tests on oxides, the gap in r²SCAN with a U missed measured ones by 0.5 eV on average, and was about as often too wide as too narrow.", "r²SCAN+U can choose the wrong magnetic order, or give one to a crystal that really has none."], "values": {"mean_charges_e": {"Li": 0.9, "Mn": 1.85, "O": -1.3}, "charges_of_unlike_sites_e": {"Mn1": 1.77, "Mn2": 1.77, "Mn3": 1.98, "O1": -1.26, "O2": -1.35, "O3": -1.33, "O4": -1.26, "O5": -1.26, "O6": -1.33}, "mean_basin_volumes_Å3": {"Li": 2.9, "Mn": 7.2, "O": 12.7}}, "structure": {"cell": {"a": 4.954, "b": 4.97, "c": 9.758, "alpha": 86.93, "beta": 78.64, "gamma": 62.46}, "sites": [["Li", "1a", 0, 0, 0], ["Li", "2i", 0.0862, 0.3229, 0.7533], ["Li", "2i", 0.2409, 0.0029, 0.2468], ["Li", "2i", 0.4182, 0.6639, 0.7575], ["Mn", "1f", 0.5, 0, 0.5], ["Mn", "2i", 0.1669, 0.6661, 0.501], ["Mn", "2i", 0.3319, 0.3322, 0.0001], ["O", "2i", 0.0519, 0.628, 0.8908], ["O", "2i", 0.1555, 0.9712, 0.6212], ["O", "2i", 0.177, 0.3622, 0.3816], ["O", "2i", 0.3166, 0.6452, 0.1115], ["O", "2i", 0.4076, 0.9859, 0.8914], ["O", "2i", 0.4904, 0.3034, 0.618]], "relaxed_in": "r²SCAN+U (U = 1.7 eV on Mn)", "starting_structure": "a calculated one from the Materials Project"}, "ground_state": {"method": "r²SCAN+U", "program": "our DFT code", "energy_above_hull_meV_per_atom": 23, "magnetic_order": "antiferromagnetic"}, "run_times": {"this_property": ["Our DFT code, r²SCAN+U single point with Bader charges (48 atoms, 96 k-points, spin-polarised): 4.3 min on 16 vCPUs (Intel Xeon)."]}}